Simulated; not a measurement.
{"formula": "CuCd2GaTe4", "space_group": "I-42m", "property": "large polarons", "method": {"name": "r²SCAN+rVV10, by Fröhlich's model and Feynman's solution of it, from the band masses, the Born charges and the vibrations at Γ, with the response to a field in r²SCAN", "program": "dft", "known_error": "In our tests on six simple semiconductors and halides, the electrons' coupling lay within 20% of the value that follows from measurements in five (listed by Devreese, arXiv:cond-mat/0004497) and was half of it in CuCl (whose measured phonon we took from memory), and holes, edges of d or f bands and compounds of Pb, Bi or Po weren't tested."}, "notes": ["Spin–orbit coupling is left out. Where an edge is made of the levels of Te, other than s levels, it can change that carrier's mass severalfold, and the other values change with the mass.", "Masses are in electron masses, at the polar phonons' energy from each band edge, and α is the Fröhlich coupling. The model leaves out short-range forces, which can trap a carrier whatever its α.", "The remaining notes are on the crystal's structure and ground state.", "r²SCAN+rVV10 puts Cu's and Ag's filled d levels too high, so such a compound's gap is typically 0.6 to 1.1 eV too narrow, and can close.", "With spin–orbit coupling a gap in r²SCAN+rVV10 is usually too narrow, so it needn't be nearer the real one than the gap without."], "caution": "Some of these results are doubtful; see the notes after them.", "structure": {"cell": {"a": 6.217, "c": 12.656}, "sites": [["Cu", "2a", 0, 0, 0], ["Cd", "4d", 0, 0.5, 0.25], ["Ga", "2b", 0, 0, 0.5], ["Te", "8i", 0.246, 0.246, 0.1125]], "relaxed_in": "r²SCAN+rVV10", "starting_structure": "a calculated one from the Materials Project"}, "values": {"electron_frohlich_coupling": 0.171, "electron_polaron_binding_meV": 3.5, "electron_polaron_mass_m_e": 0.086, "hole_frohlich_coupling": 0.412, "hole_polaron_binding_meV": 8.4, "hole_polaron_mass_m_e": 0.64, "mean_longitudinal_polar_phonon_meV": 20}, "ground_state": {"method": "r²SCAN+rVV10", "program": "dft", "energy_above_hull_meV_per_atom": 24, "magnetic_order": "none"}, "notes_on_the_results": {"notes": ["ε∞ is 9.47 and ε₀ is 12.1, and 1/ε∞ − 1/ε₀, as a mean over directions, is 0.0226. The longitudinal polar modes that screen most lie between 16 and 25 meV.", "Electrons, at Γ: the conductivity mass is 0.083, and α uses ⟨√m⟩² = 0.082. Summed over the polar modes, α is 0.17, and with a mean phonon of 20 meV the length √(ħ/2mω) is 48.1 Å. The polaron is bound by 3.5 meV, and its mass is 0.086.", "Holes, at Γ: the conductivity mass is 0.59, and α uses ⟨√m⟩² = 0.47, over 3 bands. Summed over the polar modes, α is 0.41, and with a mean phonon of 20 meV the length √(ħ/2mω) is 20.0 Å. The polaron is bound by 8.4 meV, and its mass is 0.64. By direction and band, the masses run from about 0.091 to 3.0 or more, so one mass stands for them only roughly.", "Each band within 0.12 eV of an edge is calculated out to 0.4 Å⁻¹ from it, and interpolated smoothly between the calculated directions. The conductivity mass is from the carriers' mean squared speed in those bands, by Boltzmann's weights. Their kT is set to two fifths of the phonons' energy, so that a parabolic band's current would be carried at that energy.", "For the coupling and the range of masses, a band is taken as a parabola in each direction, which understates α and the polaron's mass where it flattens further out. Where it doesn't reach the phonons' energy, the parabola is fitted where it comes nearest to that, and is rough. In the coupling, a split-off band counts by its Boltzmann factor at 300 K, or is left out if it's over 0.04 eV away and flat in some direction. A polaron's mass is the conductivity mass times the factor that Feynman's whole solution gives for the ellipsoid that best fits its band.", "With so narrow a calculated gap, ε∞ and a light band's mass can be far off, and the polarons' values with them."]}, "run_times": {"this_property": ["r²SCAN+rVV10 finite-difference Γ-point phonons with their ground state (8 atoms, 147 k-points): 73 s on 16 vCPUs (AMD EPYC).", "r²SCAN DFPT permittivity and Born charges with their ground state (8 atoms, 147 k-points, further k-points of its own for the field's response): 67 s on 16 vCPUs (AMD EPYC).", "r²SCAN+rVV10 single point with band energies (8 atoms, 5×5×5 k-mesh, bands at 49 k-points): 25 s on 4 vCPUs (AMD EPYC).", "Together these used 39 vCPU-minutes."]}}